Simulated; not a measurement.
{"formula": "ZrGeTe4", "space_group": "Cmc2_1", "property": "Raman spectrum", "method": {"name": "harmonic modes at Γ, from force constants by displacements in r²SCAN+rVV10, and Born charges and Raman tensors by perturbation theory in r²SCAN, with Placzek's formula for a powder's areas at 532 nm and 300 K, off resonance", "program": "The DFT code, with our own scripts for the modes, their symmetries and their areas", "known_error": "In our tests on 40 insulators, half of 110 measured Raman lines were met within 1.4%, and nine in ten within 7%."}, "notes": ["Strongest means of largest area. Widths aren't calculated, and a narrow line may stand taller.", "Only a few kinds of bond are examined in naming a mode's motion, so it may also stretch others.", "Polar modes are given at their transverse frequencies, with only the Raman area that is scattered within about 15 cm⁻¹ of those. Their longitudinal and oblique waves scatter at other frequencies, and are left out of the lines, the total and the shares.", "The values leave out spin–orbit coupling."], "caution": "Some of these results are doubtful; see the notes after them.", "values": {"lines_allowed_by_symmetry": 33, "strongest_line_cm-1": null, "strongest_line_percent_of_area": null, "strongest_line_efficiency_1e-9_per_cm_per_sr": null, "total_efficiency_1e-9_per_cm_per_sr": null, "lines": [{"frequency_cm-1": 42, "symmetry": "A2", "area_percent_of_strongest": null, "kinetic_energy_and_motion": "Te 85%, Zr 15%"}, {"frequency_cm-1": 43, "symmetry": "A1", "area_percent_of_strongest": null, "kinetic_energy_and_motion": "Te 81%"}, {"frequency_cm-1": 53, "symmetry": "A2", "area_percent_of_strongest": null, "kinetic_energy_and_motion": "Te 79%, Ge 21%"}, {"frequency_cm-1": 56, "symmetry": "A1", "area_percent_of_strongest": null, "kinetic_energy_and_motion": "Te 83%"}, {"frequency_cm-1": 58, "symmetry": "B2", "area_percent_of_strongest": null, "kinetic_energy_and_motion": "Te 97%"}, {"frequency_cm-1": 65, "symmetry": "B1", "area_percent_of_strongest": null, "kinetic_energy_and_motion": "Te 96%"}, {"frequency_cm-1": 74, "symmetry": "A2", "area_percent_of_strongest": null, "kinetic_energy_and_motion": "Te 87%"}, {"frequency_cm-1": 75, "symmetry": "B2", "area_percent_of_strongest": null, "kinetic_energy_and_motion": "Te 84%"}, {"frequency_cm-1": 77, "symmetry": "B1", "area_percent_of_strongest": null, "kinetic_energy_and_motion": "Te 77%, Ge 20%"}, {"frequency_cm-1": 83, "symmetry": "B2", "area_percent_of_strongest": null, "kinetic_energy_and_motion": "Te 79%, Ge 16%"}, {"frequency_cm-1": 85, "symmetry": "A1", "area_percent_of_strongest": null, "kinetic_energy_and_motion": "Te 81%, Ge 16%"}, {"frequency_cm-1": 87, "symmetry": "A2", "area_percent_of_strongest": null, "kinetic_energy_and_motion": "Te 97%"}, {"frequency_cm-1": 87, "symmetry": "B1", "area_percent_of_strongest": null, "kinetic_energy_and_motion": "Te 99%"}, {"frequency_cm-1": 92, "symmetry": "A1", "area_percent_of_strongest": null, "kinetic_energy_and_motion": "Te 95%"}, {"frequency_cm-1": 99, "symmetry": "B2", "area_percent_of_strongest": null, "kinetic_energy_and_motion": "Te 92%"}, {"frequency_cm-1": 103, "symmetry": "A1", "area_percent_of_strongest": null, "kinetic_energy_and_motion": "Te 90%"}, {"frequency_cm-1": 110, "symmetry": "B2", "area_percent_of_strongest": null, "kinetic_energy_and_motion": "Te 82%, Ge 17%"}, {"frequency_cm-1": 116, "symmetry": "B2", "area_percent_of_strongest": null, "kinetic_energy_and_motion": "Te 95%"}, {"frequency_cm-1": 119, "symmetry": "A1", "area_percent_of_strongest": null, "kinetic_energy_and_motion": "Te 97%"}, {"frequency_cm-1": 167, "symmetry": "B1", "area_percent_of_strongest": null, "kinetic_energy_and_motion": "Zr 77%, Te 16%"}, {"frequency_cm-1": 168, "symmetry": "A2", "area_percent_of_strongest": null, "kinetic_energy_and_motion": "Zr 80%, Te 17%"}, {"frequency_cm-1": 174, "symmetry": "B2", "area_percent_of_strongest": null, "kinetic_energy_and_motion": "Te 44%, Ge 30%, Zr 26%; stretches Ge–Te"}, {"frequency_cm-1": 175, "symmetry": "A1", "area_percent_of_strongest": null, "kinetic_energy_and_motion": "Te 35%, Zr 34%, Ge 30%; stretches Ge–Te"}, {"frequency_cm-1": 176, "symmetry": "A2", "area_percent_of_strongest": null, "kinetic_energy_and_motion": "Ge 59%, Te 36%; stretches Ge–Te"}, {"frequency_cm-1": 177, "symmetry": "B1", "area_percent_of_strongest": null, "kinetic_energy_and_motion": "Ge 56%, Te 37%; stretches Ge–Te"}, {"frequency_cm-1": 179, "symmetry": "A1", "area_percent_of_strongest": null, "kinetic_energy_and_motion": "Te 65%, Zr 33%; stretches Te–Te"}, {"frequency_cm-1": 185, "symmetry": "B2", "area_percent_of_strongest": null, "kinetic_energy_and_motion": "Te 46%, Zr 44%"}, {"frequency_cm-1": 187, "symmetry": "A1", "area_percent_of_strongest": null, "kinetic_energy_and_motion": "Ge 45%, Te 31%, Zr 24%; stretches Ge–Te"}, {"frequency_cm-1": 201, "symmetry": "B2", "area_percent_of_strongest": null, "kinetic_energy_and_motion": "Ge 39%, Te 36%, Zr 24%; stretches Ge–Te"}, {"frequency_cm-1": 221, "symmetry": "A1", "area_percent_of_strongest": null, "kinetic_energy_and_motion": "Te 48%, Zr 41%"}, {"frequency_cm-1": 221, "symmetry": "B2", "area_percent_of_strongest": null, "kinetic_energy_and_motion": "Te 54%, Zr 35%"}, {"frequency_cm-1": 237, "symmetry": "B2", "area_percent_of_strongest": null, "kinetic_energy_and_motion": "Ge 51%, Zr 34%, Te 15%"}, {"frequency_cm-1": 239, "symmetry": "A1", "area_percent_of_strongest": null, "kinetic_energy_and_motion": "Ge 49%, Zr 31%, Te 19%; stretches Ge–Te"}], "optical_modes_by_where_symmetry_allows_them": {"Raman": "6A2", "Raman and infrared": "11A1 + 5B1 + 11B2"}, "mean_electronic_permittivity": 13.5}, "structure": {"cell": {"a": 4.007, "b": 16.194, "c": 11.078}, "sites": [["Zr", "4a", 0, 0.1529, 0], ["Ge", "4a", 0, 0.2716, 0.1911], ["Te", "4a", 0, 0.1208, 0.7264], ["Te", "4a", 0, 0.2217, 0.4233], ["Te", "4a", 0, 0.3994, 0.6859], ["Te", "4a", 0, 0.4815, 0.4698]], "relaxed_in": "r²SCAN+rVV10", "starting_structure": "a measured one from the Crystallography Open Database"}, "ground_state": {"method": "r²SCAN+rVV10", "program": "dft", "energy_above_hull_meV_per_atom": 0, "magnetic_order": "none"}, "notes_on_the_results": {"notes": ["In r²SCAN+rVV10 the least direct gap is only 0.55 eV, under our limit of 0.7 eV, below which a response of third order depends strongly on the gap, and may not be converged. So the lines' areas are unsettled, and nothing that rests on them counts as a value.", "Its lines under 50 cm⁻¹ aren't counted among the strongest, in the shares or in the efficiencies. They lie close to the laser's own line, and their areas go nearly as the inverse square of an unsure frequency. As calculated, and in percent of the strongest line above 50 cm⁻¹, those areas are 2 at 42 and 16 at 43 cm⁻¹.", "By the unsettled areas, the line of largest area above 50 cm⁻¹, at 179 cm⁻¹ and of symmetry A1, has an efficiency of 31049 × 10⁻⁹ per cm and steradian, and 21% of the area of all the transverse lines above 50 cm⁻¹. Together, they have 145400 × 10⁻⁹ per cm and steradian.", "In the vibration at 179 cm⁻¹, with the largest move of an atom taken as 0.1 Å, the first-order changes of length include −0.01 to +0.04 Å for Ge–Te (2.68 to 2.70 Å long), +0.15 Å for Te–Te (2.74 Å long), +0.03 Å for Zr–Ge (2.86 Å long) and −0.05 to +0.10 Å for Zr–Te (2.98 to 3.07 Å long, and changing most at 2.98).", "For the three strongest lines above 50 cm⁻¹ by the unsettled areas, the sites with at least 15% of the kinetic energy are: Zr (33%), Te3 (30%) and Te4 (23%) in the A1 line at 179 cm⁻¹; Zr (34%), Ge (30%) and Te2 (23%) in the A1 line at 175 cm⁻¹; Ge (56%) and Te1 (36%) in the B1 line at 177 cm⁻¹. An element's sites are numbered in the structure's order.", "With a least direct gap of only 0.55 eV in r²SCAN+rVV10, the Raman strengths are rough, and in our test a gap of 1.2 eV gave ZnO the wrong strongest line. They grow fast as a gap narrows, so any error in the gap shows in them, and a laser of 2.33 eV that is near the real gap, or above it, gives other strengths, by resonance.", "A separate calculation of its harmonic spectrum, by frozen waves, found no imaginary mode at its own wavevectors.", "The remaining notes are on the crystal's structure and ground state.", "In r²SCAN+rVV10, a gap as narrow as this crystal's is often half the real one, or less."]}, "run_times": {"this_property": ["r²SCAN+rVV10 finite-difference Γ-point phonons with their ground state (12 atoms, 120 k-points): 5.0 min on 16 vCPUs (AMD EPYC).", "r²SCAN DFPT permittivity and Born charges with their ground state (12 atoms, 120 k-points, further k-points of its own for the field's response): 2.6 min on 16 vCPUs (AMD EPYC).", "r²SCAN DFPT Raman tensors and χ⁽²⁾ with their ground state (12 atoms, 24 k-points, 192-point k-mesh for the density and further k-points of its own for the field's response): 40 min on 16 vCPUs (AMD EPYC).", "Together these used 13 vCPU-hours."]}}